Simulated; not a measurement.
{"formula": "V6O7F5", "space_group": "P1", "property": "band gap", "method": {"name": "HSE06, without phonons or spin–orbit coupling", "program": "dft", "known_error": "In our tests on seven magnetic oxides of Ti or V, HSE06's gap was 0.9 to 2.2 eV wider than the measured one."}, "notes": ["The least direct gap is taken within one spin.", "HSE06 can hold up moments and open a false gap in a compound that is really a metal, as many with one d electron or a mixed valence are.", "Coordinates of k are in the reciprocal axes of the conventional cell.", "The remaining notes are on the crystal's structure and ground state.", "r²SCAN+U can choose the wrong magnetic order, or give one to a crystal that really has none."], "structure": {"cell": {"a": 4.606, "b": 5.555, "c": 7.618, "alpha": 86, "beta": 89.38, "gamma": 89.14}, "sites": [["V", "1a", 0, 0, 0], ["V", "1a", 0.0125, 0.6447, 0.3278], ["V", "1a", 0.0542, 0.3204, 0.6691], ["V", "1a", 0.4595, 0.816, 0.6606], ["V", "1a", 0.5258, 0.1555, 0.3341], ["V", "1a", 0.5489, 0.4748, 0.9943], ["O", "1a", 0.2111, 0.3509, 0.4362], ["O", "1a", 0.2342, 0.0099, 0.7741], ["O", "1a", 0.3263, 0.848, 0.4384], ["O", "1a", 0.3289, 0.5261, 0.7664], ["O", "1a", 0.7134, 0.4455, 0.2274], ["O", "1a", 0.8268, 0.944, 0.2258], ["O", "1a", 0.8316, 0.2798, 0.8933], ["F", "1a", 0.2258, 0.6882, 0.0878], ["F", "1a", 0.321, 0.1884, 0.0985], ["F", "1a", 0.7271, 0.7806, 0.8865], ["F", "1a", 0.7241, 0.1099, 0.5721], ["F", "1a", 0.8141, 0.6227, 0.5717]], "relaxed_in": "r²SCAN+U (U = 1 eV on V)", "starting_structure": "a calculated one from the Materials Project"}, "values": {"band_gap_eV": 1.7, "gap_type": "indirect", "valence_top_at": "Γ", "conduction_bottom_at": "zone-boundary point k = (0.5, 0.5, 0.5)", "least_direct_gap_eV": 1.93, "least_direct_gap_at": "zone-boundary point k = (0, 0, 0.5)", "sizes_of_the_largest_moments_within_atomic_spheres_μB": {"V": 1.58}}, "ground_state": {"method": "r²SCAN+U", "program": "dft", "energy_above_hull_meV_per_atom": 34, "band_gap_eV": 0.46, "magnetic_order": "ferromagnetic"}, "notes_on_the_results": {"notes": ["Both edges belong to the majority spin.", "The remaining notes are on the crystal's structure and ground state.", "Another structure of this formula, one from the Materials Project in space group Pm, lies 8 meV per atom below the crystal."]}, "run_times": {"this_property": ["HSE06 single point with band energies (18 atoms, 40 k-points, bands at 7 k-points, spin-polarised): 67 s on 16 vCPUs (AMD EPYC)."]}}